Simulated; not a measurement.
{"formula": "Ta2Ni", "space_group": "I4/mcm", "property": "surface energy and work function", "of": {"face": "(1 1 0)", "terminations": ["Ta, with 2 Ni at 0.80 Å beneath it as cut", "2 Ta, with Ta at 1.39 Å beneath it as cut"]}, "method": {"name": "r²SCAN on a slab", "program": "dft", "known_error": "In our r²SCAN tests, work functions were 0.2 eV too low on average and up to 0.7 (37 faces of 16 crystals), and five elements' mean surface energies within 21% of measurement; compounds' are untested."}, "notes": ["The slab has no spin, so any moment that Ni would take up at the face is left out.", "The surface stress is rough: in our test on one face of a metal, it went from 0.8 to 1.9 N/m with the mesh and the thickness.", "The cut breaks 42.5 Ta–Ta (2.78 to 3.29 Å) and 18.9 Ta–Ni (2.62 Å) bonds per nm², for the two new faces together.", "The slab's two sides differ, so its energy and stress are their means, and any pair of numbers is in the order of the terminations.", "The slab is bare and stoichiometric. A learned potential (PET-OMat) chose its cut and starting positions, from which r²SCAN relaxed it, with its middle held. A reconstruction may have been missed, and no other thickness was tried.", "The values leave out spin–orbit coupling."], "structure": {"cell": {"a": 6.19, "c": 4.84}, "sites": [["Ta", "8h", 0.1591, 0.6591, 0], ["Ni", "4a", 0, 0, 0.25]], "relaxed_in": "r²SCAN", "starting_structure": "a measured one from the Crystallography Open Database", "slab": {"atoms": 24, "thickness_A": 17.5, "surface_cell": {"a": 4.84, "b": 5.0, "gamma": 61.1}}}, "values": {"mean_surface_energy_J_per_m2": 2.96, "work_function_eV": [3.92, 3.86], "mean_tensile_surface_stress_averaged_over_directions_N_per_m": 2.8, "outer_atoms_move_out_from_slab_middle_A": [{"Ta": -0.28}, {"Ta": -0.15}]}, "ground_state": {"method": "r²SCAN", "program": "dft", "energy_above_hull_meV_per_atom": 0, "magnetic_order": "none"}, "run_times": {"this_property": ["The learned potential PET-OMat, first guess at the structure, which DFT may not use (6 atoms): 9 s on 4 vCPUs (Intel Xeon).", "The learned potential PET-OMat, screening and relaxations of candidate slabs, 3 runs (at most 112 atoms): from 22 s (1 face) to 1.7 min (13 faces) on 16 vCPUs (Intel Xeon), summing to 2.5 min.", "r²SCAN relaxation in a fixed cell, 3 runs (cell with vacuum): from 4.2 min (24 atoms, 64 k-points, 4 steps) to 6.0 min (30 atoms, 40 k-points, 6 steps) on 16 vCPUs (Intel Xeon), summing to 16 min.", "r²SCAN single point, 3 runs (cell with vacuum): from 83 s (24 atoms, 121 k-points) to 1.9 min (24 atoms, 144 k-points) on 16 vCPUs (Intel Xeon), summing to 5.0 min.", "r²SCAN single point, 3 runs (6 atoms): from 46 s (2,160 k-points) to 66 s (2,079 k-points) on 4 vCPUs (AMD EPYC), summing to 2.6 min.", "Together these used 6.4 vCPU-hours.", "These runs were for 3 cuts of its faces together."]}}